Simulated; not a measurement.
{"formula": "NiV2S4", "space_group": "C2/m", "property": "surface energy and work function", "of": {"face": "(4 0 -1)", "termination": "S, with V at 0.59 Å beneath it as cut"}, "method": {"name": "r²SCAN on a slab", "program": "dft", "known_error": "In our r²SCAN tests on four faces of Fe and Ni, work functions were 0.25 to 1.0 eV too low, and Fe's mean surface energy matched measurement; other magnets' are untested."}, "notes": ["The slab was started in the crystal's magnetic order, and no other was tried at the face.", "The surface stress is rough: in our test on one face of a metal, it went from 0.8 to 1.9 N/m with the mesh and the thickness.", "The moments are sizes, for each element's outermost atoms, however deep those lie. Each is within a sphere whose radius is about 0.4 of its atom's shortest bond, so a change in that bond at the face changes the value by that alone.", "The cut breaks 11.0 Ni–S (2.44 Å), 5.5 Ni–V (2.95 Å), 5.5 V–S (2.34 Å) and 5.5 V–V (3.06 Å) bonds per nm², for the two new faces together.", "The slab is bare and stoichiometric. A learned potential (PET-OMat) chose its cut and starting positions, from which r²SCAN relaxed it. A reconstruction may have been missed, and no other thickness was tried.", "The remaining notes are on the crystal's structure and ground state.", "Without a U, r²SCAN can turn an insulating sulfide or selenide with moments into a metal, as r²SCAN did GaV₄S₈ in our tests, though most such metals had no gap in HSE06 either.", "r²SCAN can give a metal moments that are too large, or that the real one lacks, and can choose the wrong order."], "values": {"surface_energy_J_per_m2": 0.62, "work_function_eV": 5.5, "tensile_surface_stress_averaged_over_directions_N_per_m": 2.1, "outer_atoms_move_out_from_slab_middle_A": {"S": 0.01}, "moment_within_spheres_of_topmost_atoms_μB": {"V": 1.29, "Ni": 1.07}, "their_moment_within_spheres_in_the_crystal_μB": {"V": 1.57, "Ni": 1.24}}, "structure": {"cell": {"a": 12.39, "b": 3.44, "c": 5.863, "beta": 115.76}, "sites": [["Ni", "2a", 0, 0, 0], ["V", "4i", 0.2623, 0, 0.2965], ["S", "4i", 0.1158, 0, 0.4477], ["S", "4i", 0.3655, 0, 0.0216]], "relaxed_in": "r²SCAN", "starting_structure": "a calculated one from the Materials Project", "slab": {"atoms": 28, "thickness_A": 12.3, "surface_cell": {"a": 3.44, "b": 10.76, "gamma": 80.8}}}, "ground_state": {"method": "r²SCAN", "program": "dft", "energy_above_hull_meV_per_atom": 10, "magnetic_order": "ferrimagnetic"}, "notes_on_the_results": {"notes": ["Another cut of this face gives 0.65 J/m²."]}, "run_times": {"this_property": ["The learned potential PET-OMat, first guess at the structure, which DFT may not use (7 atoms): 11 s on 4 vCPUs (AMD EPYC).", "The learned potential PET-OMat, screening and relaxations of candidate slabs, 3 runs (at most 96 atoms): from 32 s (1 face) to 3.8 min (15 faces) on 16 vCPUs, summing to 5.6 min.", "r²SCAN relaxation in a fixed cell, 5 runs (spin-polarised, cell with vacuum): from 32 s (14 atoms, 66 k-points, 5 steps) to 3.4 min (56 atoms, 24 k-points, 6 steps) on 16 vCPUs (AMD EPYC), summing to 7.8 min.", "r²SCAN single point, 10 runs (spin-polarised): from 36 s (7 atoms, 1,872 k-points) to 2.9 min (56 atoms, 48 k-points, cell with vacuum) on 16 vCPUs (AMD EPYC), summing to 12 min.", "Together these used 6.9 vCPU-hours.", "These runs were for 5 cuts of its faces together."]}}